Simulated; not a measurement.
{"formula": "Na2PbP2O7", "space_group": "P-1", "property": "spin–orbit splittings at the band edges", "method": {"name": "r²SCAN with spin–orbit coupling", "program": "dft", "known_error": "In our tests on 11 semiconductors with no atom heavier than tellurium, r²SCAN's split-off energies were typically 5% under the measured ones (in Carrier and Wei, arXiv:cond-mat/0403409), while its gaps are usually too narrow, and its spin splittings have had only one test against measurement (Sakano et al., arXiv:1205.3005)."}, "notes": ["The bands, and so the gap, were made self-consistent with spin–orbit coupling, with no atom moved.", "The crystal has an inversion, which with time reversal keeps every level twofold, so no band's spins are split.", "Coordinates of k are in the reciprocal axes of the conventional cell.", "The remaining notes are on the crystal's structure and ground state.", "The gap in r²SCAN is typically 20 to 30% too narrow, by our tests.", "With spin–orbit coupling a gap in r²SCAN is usually too narrow, so it needn't be nearer the real one than the gap without."], "values": {"r²SCAN_gap_without_the_coupling_eV": 4.82, "r²SCAN_gap_with_the_coupling_eV": 4.49, "valence_top_at": "near k = (0.5, −0.46, 0)", "conduction_bottom_at": "near k = (0.44, −0.4, 0.02)", "valence_spin_splitting_meV": 0, "valence_spin_splitting_coefficient_α_eV_Å": 0, "conduction_spin_splitting_meV": 0, "conduction_spin_splitting_coefficient_α_eV_Å": 0}, "structure": {"cell": {"a": 5.502, "b": 6.915, "c": 9.371, "alpha": 105.9, "beta": 96.77, "gamma": 108.7}, "sites": [["Na", "2i", 0.0909, 0.2856, 0.4927], ["Na", "2i", 0.3488, 0.6325, 0.2711], ["Pb", "2i", 0.1378, 0.1306, 0.8732], ["P", "2i", 0.2512, 0.6374, 0.8589], ["P", "2i", 0.4776, 0.8602, 0.6577], ["O", "2i", 0.0143, 0.6941, 0.8168], ["O", "2i", 0.2163, 0.4076, 0.7605], ["O", "2i", 0.2357, 0.0258, 0.342], ["O", "2i", 0.3257, 0.0134, 0.6748], ["O", "2i", 0.332, 0.6553, 0.5241], ["O", "2i", 0.3441, 0.6793, 0.027], ["O", "2i", 0.4962, 0.7978, 0.8137]], "relaxed_in": "r²SCAN", "starting_structure": "a measured one from the Crystallography Open Database"}, "ground_state": {"method": "r²SCAN", "program": "dft", "energy_above_hull_meV_per_atom": 0, "magnetic_order": "none"}, "notes_on_the_results": {"notes": ["Without the coupling, neither edge is a threefold level that lies clear of the other bands, so no split-off energy is given."]}, "run_times": {"this_property": ["r²SCAN+SOC single point with band energies (24 atoms, 40 k-points, with a search for the band edges over many further k-points): 22 s on 16 vCPUs (AMD EPYC)."]}}